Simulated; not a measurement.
{"formula": "HfTiS6", "space_group": "Pm", "property": "relaxed structure and formation energy", "method": {"name": "r²SCAN+rVV10", "program": "dft", "known_error": "On layered crystals in our tests, it missed measured formation enthalpies by 0.08 eV per atom and volumes by 1.9% on average. Its competing phases and elements may have used any of our builds. Put on one zero, their energies agreed within 0.13 meV per atom in nine of ten, but about one magnetic run in fifty ended in another state."}, "notes": ["A learned potential took the relaxation's first steps, and DFT finished it. No distortion of lower symmetry was looked for, except any that an order of spins or orbitals brings, so the crystal may be unstable against one.", "The values with spin–orbit coupling rest on a further run, with no atom moved. All the others leave it out.", "The hull is built from a list of measured and predicted phases of these elements, in the same method. Most of those were relaxed by a learned potential and then loosely by DFT, which in a few left the potential's cell as it was.", "In our tests the cohesive energies of 22 transition metals missed by 0.4 eV per atom on average, and a compound carries its elements' errors in proportion.", "A label such as S1 counts that element's sites, in the structure's order.", "The formation energy is relative to hcp Hf, ω-Ti (lower in r²SCAN+rVV10 than its usual form) and orthorhombic S₈.", "Our list of phases has no other structure of this formula, so none was compared."], "caution": "Some of these results are doubtful; see the notes after them.", "structure": {"cell": {"a": 5.057, "b": 3.504, "c": 8.9, "beta": 97.42}, "sites": [["Hf", "1a", 0, 0, 0], ["Ti", "1b", 0.4307, 0.5, 0.693], ["S", "1a", 0.1906, 0, 0.5274], ["S", "1a", 0.4762, 0, 0.8937], ["S", "1a", 0.5918, 0, 0.525], ["S", "1b", 0.2493, 0.5, 0.1775], ["S", "1b", 0.8384, 0.5, 0.1812], ["S", "1b", 0.952, 0.5, 0.7899]], "relaxed_in": "r²SCAN+rVV10", "before_relaxation": {"source": "a calculated one from the Open Quantum Materials Database", "space_group": "Pm", "cell": {"a": 5.064, "b": 3.511, "c": 9.104, "beta": 94.79}, "sites": [["Hf", "1a", 0, 0, 0], ["Ti", "1b", 0.4551, 0.5, 0.7001], ["S", "1a", 0.2267, 0, 0.5398], ["S", "1a", 0.4849, 0, 0.896], ["S", "1a", 0.6281, 0, 0.5349], ["S", "1b", 0.2362, 0.5, 0.1727], ["S", "1b", 0.8246, 0.5, 0.1776], ["S", "1b", 0.9686, 0.5, 0.7944]]}}, "values": {"formation_energy_eV_per_atom": -1.266, "energy_above_hull_meV_per_atom": 11, "cohesive_energy_eV_per_atom": 5.02, "band_gap_eV": 0.85, "gap_is_direct": false, "least_direct_gap_eV": 0.87, "density_g_per_cm3": 4.45, "volume_Å3_per_atom": 19.55, "magnetic_order": "none", "formation_energy_with_spin_orbit_eV_per_atom": -1.265, "band_gap_with_spin_orbit_eV": 0.84, "least_direct_gap_with_spin_orbit_eV": 0.87, "dimensions_of_bonding": 2, "is_polar": true, "nearest_neighbours_Å": {"S–S": 2.03, "Ti–S": 2.49, "Hf–S": 2.55}, "neighbours": {"Hf": "8 S (2 at 2.55, 4 at 2.58 and 2 at 2.70 Å)", "Ti": "8 S at 2.49 to 2.67 Å", "S1 and S3": "1 S at 2.03 Å and 2 Ti at 2.50 to 2.51 Å", "S2": "2 Ti at 2.49 Å and 2 Hf at 2.70 Å", "S4 and S5": "1 S at 2.08 Å and 2 Hf at 2.58 Å", "S6": "2 Hf at 2.55 Å and 2 Ti at 2.67 Å"}, "shortest_distances_of_other_pairs_Å": {"Hf–Hf": 3.5, "Ti–Ti": 3.5}, "lowest_mixture_of_other_formulas": [{"formula": "HfS3", "space_group": "P2_1/m", "share_of_atoms": 0.5, "formation_energy_eV_per_atom": -1.393, "structure_is_from": "the Materials Project"}, {"formula": "TiS3", "space_group": "P2_1/m", "share_of_atoms": 0.5, "formation_energy_eV_per_atom": -1.161, "structure_is_from": "the Materials Project"}], "energy_above_that_mixture_meV_per_atom": 11}, "notes_on_the_results": {"notes": ["Through its 8 S, Hf shares faces with 2 Hf, edges with 4 Ti, and corners with 2 Hf. Through its 8 S, Ti shares faces with 2 Ti, edges with 4 Hf, and corners with 2 Ti.", "The strongest bonds, judged by their lengths, form layers, and the shortest contact between those is S–S at 3.62 Å.", "No moments survive from a start with parallel spins.", "The band gap is indirect, from Γ to the zone-boundary point k = (0, 0, 0.5). The least direct gap lies at the zone-boundary point k = (0, 0, 0.5). Here k is in the reciprocal axes of the conventional cell.", "At its size, the gap in r²SCAN+rVV10 is typically 20 to 40% too narrow, by our tests, and can be under half the real one."]}, "run_times": {"relaxation_and_ground_state": ["The learned potential PET-MAD, first guess at the structure, which DFT may not use (8 atoms): 11 s on 4 vCPUs (Intel Xeon).", "r²SCAN+rVV10 single point, 3 runs (8 atoms): from 10 s (80 k-points) to 21 s (288 k-points) on 4 vCPUs (AMD EPYC), summing to 46 s.", "r²SCAN+rVV10 relaxation, 2 runs (8 atoms): 11 s (120 k-points, 8 steps) and 14 s (252 k-points, 4 steps) on 16 vCPUs.", "r²SCAN+rVV10 single point with band energies (8 atoms, 150 k-points, bands at 244 k-points): 14 s on 16 vCPUs (AMD EPYC).", "r²SCAN+rVV10 single point with band energies (8 atoms, 150 k-points, bands at 22 k-points): 11 s on 4 vCPUs (AMD EPYC).", "r²SCAN+rVV10+SOC single point with band energies (8 atoms, 80 k-points, bands at 13 k-points): 14 s on 16 vCPUs (AMD EPYC).", "Together these used 19 vCPU-minutes."]}}